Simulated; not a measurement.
{"formula": "CaBr2", "space_group": "Pnnm", "property": "a structure, formation energy and energy above competing phases from up to four learned potentials", "method": {"name": "a look by learned potentials, starting from the crystal as relaxed in r²SCAN+rVV10", "program": "UPET 0.3.1; MACE 0.3.16; ASE 3.30", "run_in": "the learned potential PET-MAD", "as_run": ["Learned potentials relaxed the crystal again, with its symmetry kept, so the structure and all values here come from their relaxations and not from DFT's. They give no moments and no gap. This is PET-MAD's structure."], "in_general": "Up to four learned potentials, and not DFT, relax the crystal, its elements and its likeliest competing phases: PET-MAD 1.6 and PET-OMATPES, which learned r²SCAN, and PET-OMat and MACE-MPA-0, which learned PBE. The first that suits it gives the values. None has dispersion or tells magnetic orders apart. For nine in ten dense, nonmagnetic crystals, volume was within 1% of r²SCAN's, and energy above competing phases within 25 meV per atom. ASE relaxes each structure, and our own scripts compare their energies. A gas is taken as a solid, with a fixed correction to r²SCAN's gas in the potentials that learned that functional."}, "notes": ["potential | learned from | space group | volume (Å³ per atom) | formation energy (eV per atom) | height above the lowest mixture (meV per atom) | height above the formula's lowest other listed structure (meV per atom)", "Fixed settings of the potentials' relaxations of a crystal and its competing phases, unless a run says otherwise: BFGS moves the atoms and the cell together, in steps of up to 0.15 Å, until the forces are under 0.003 eV/Å or ten energies in a row lie within 0.04 meV per atom. It stops after 300 steps, or fewer in a cell of over 20 atoms, and has then settled only if its energy moved by under 2 meV per atom in the last fifth of those steps."], "values": {"volume_in_a_learned_potential_at_its_own_relaxed_structure_in_Å³_per_atom": 33.06, "formation_energy_in_a_learned_potential_at_its_own_relaxed_structures_in_eV_per_atom": -2.302, "energy_above_competing_phases_in_a_learned_potential_at_its_own_relaxed_structures_in_meV_per_atom": 12}, "structure": {"cell": {"a": 6.497, "b": 6.896, "c": 4.299}, "sites": [["Ca", "2a", 0, 0, 0], ["Br", "4g", 0.2562, 0.3432, 0]], "relaxed_in": "r²SCAN+rVV10", "starting_structure": "a measured one from the Crystallography Open Database"}, "notes_on_the_results": {"notes": ["Learned potentials relaxed the crystal again, with its symmetry kept, so the structure and all values here come from their relaxations and not from DFT's. They give no moments and no gap. This is PET-MAD's structure.", "Relaxed CaBr₂: space group Pnnm, 6 atoms in the primitive cell, 33.06 Å³ per atom, 3.35 g/cm³", "{\"group\": \"Pnnm\", \"cell\": {\"a\": 6.631, \"b\": 6.865, \"c\": 4.357}, \"sites\": [[\"Ca\", \"2a\", 0, 0, 0], [\"Br\", \"4g\", 0.2647, 0.3391, 0]]}", "Neighbours: Ca has 6 Br (4 at 2.90 and 2 at 2.92 Å) [CaBr₆ octahedron, angles 83 to 97°]. Br has 3 Ca (2 at 2.90 and 1 at 2.92 Å).", "PET-MAD | r²SCAN | Pnnm | 33.06 | −2.302 | −916 | 12", "PET-OMATPES | r²SCAN | Pnnm | 33.07 | −2.312 | −878 | 5", "PET-OMat | PBE | Pnnm | 34.49 | −2.050 | −797 | 19", "MACE-MPA-0 | PBE | P4_2/mnm | 34.65 | −2.045 | −815 | 24", "Each potential's energies are on its own scale. It relaxed the elements too, and the listed phases that were likeliest to compete: 2 compounds of other formulas and 3 other structures of this formula. In PET-MAD the energy above these competing phases is 12 meV per atom, which is the height above the lowest other listed structure.", "In each potential, the lowest mixture is 56% CaBr₄ (from Alexandria, space group P-1) and 44% CaBr (from the Materials Project, space group P-6m2), by atoms. In PET-MAD and MACE-MPA-0, the formula's lowest other listed structure is CaBr₂ (from Alexandria, space group R-3m, relaxed from C2/m). In PET-OMATPES and PET-OMat, it is CaBr₂ (structure by analogy, space group P-3m1).", "Relaxing the crystal took 15 steps in PET-MAD, 16 steps in PET-OMATPES (from PET-MAD's result), 29 steps in PET-OMat and 23 steps in MACE-MPA-0."]}, "run_times": {"this_calculation": ["The learned potentials MACE-MPA-0, PET-MAD, PET-OMat and PET-OMATPES, relaxation in each, 10 runs: from 21 s (2 atoms) to 37 s (1 atom) on 4 vCPUs, summing to 4.6 min."]}}